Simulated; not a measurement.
{"material": "amorphous SiO₂/largely crystalline HfO₂ with an oxide layer of 50% Gd and 50% Ta", "family": "dipole layers between amorphous silica and largely crystalline hafnia", "design": {"dopant": "Gd", "codopant": "Ta", "share": 50}, "added_cations_1e14_per_cm2": {"Gd": 3.63, "Ta": 3.63}, "method": "Learned potentials made this structure. NEP89 quenched the two films, and PET-MAD relaxed them, and then, with every mass set to 25 u, melted the middle of the stack at 5000 K, held it at 3200 K for 4.5 ps, cooled it to 1400 K in 9 ps and then to 100 K, and relaxed it. r²SCAN in VASP at 420 eV (PAW, Γ point, dipole correction) then relaxed it for up to 12 steps, towards 0.12 eV/Å. Atoms tagged 0 stayed where the potentials put them, and those tagged 2 moved as one body. A threshold shift is the vacuum step of a blank, which is the same stack with a layer of HfO₂, less this stack's. The learned potential is poor for open 4f shells, so it melted Y in place of Gd, and only the DFT relaxation tells the two apart. There Gd is trivalent, with its 4f electrons held in the core, so their levels are left out of the gap. Our DFT code has no PAW file of Eu, Gd or Yb with 4f in the core, so VASP calculated these cells. The undoped ones are our DFT code's.", "check_against_measurements": "This method missed its check: for six elements, differences between mean shifts were 0.32 V off, where 0.25 was allowed and predicting no change gives 0.44. That supports a large change's direction, and not its size. The other quantities are unchecked. Measured with Gd alone, in other stacks: about −0.35 V from a cap of unknown dose, though +0.11 V without the gate's silicon overlayer (Caraveo-Frescas et al., Applied Physics Letters, 2012).", "limits": "There is no silicon channel, gate metal or fixed charge, and the layer was put at the interface by hand. The potentials have no explicit long-range electrostatics. PET-MAD's energies favour large dipoles more than r²SCAN's do, so it probably exaggerates differences between layers. The slab's free faces can set its gap. The melt's height is fixed by an assumed volume for each oxide, which the added thickness mostly repeats.", "note": "This is one small glass. Its step scatters from glass to glass by 0.6 to 1.2 V, depending on the layer, so only the mean of many is a prediction. A state's shares are of its weight inside VASP's PAW spheres, and another division would give other shares.", "zero_of_the_shifts": "The blank only adds HfO₂ to HfO₂, which should shift nothing, yet its vacuum step lies 0.26 ± 0.05 V from that of the stack with no layer, for an unknown cause. So the zero of these shifts is unsure by about that much, and those from the blank were mostly more negative than the measured ones. This layer's mean shift is negative from the blank and positive from the stack with no layer, so the calculation doesn't show which way it moves a threshold.", "threshold_shift_of_all_cells_V": {"mean": -0.164, "standard_error": 0.07, "cells": 128, "mean_from_the_stack_with_no_layer": 0.1}, "r2SCAN": {"vacuum_step_hafnia_less_silica_eV": -1.005, "slab_gap_eV": 4.042, "highest_filled_state_shares": {"O": 0.89, "Si": 0.0, "Hf": 0.11, "Ta": 0.0, "Gd": 0.0}, "lowest_empty_state_shares": {"O": 0.14, "Si": 0.0, "Hf": 0.18, "Ta": 0.58, "Gd": 0.1}, "threshold_shift_V": -0.086, "largest_force_left_eV_per_angstrom": 0.059, "dopants": {"Gd": {"effective_coordination_number": 5.56, "oxygen_bond_angstrom": 2.308, "share_of_its_oxygens_on_Si": 0.05, "share_of_its_oxygens_on_Hf": 0.74}, "Ta": {"effective_coordination_number": 4.95, "oxygen_bond_angstrom": 1.936, "share_of_its_oxygens_on_Si": 0.1, "share_of_its_oxygens_on_Hf": 0.71}}, "Si_O_Si_bridges": 46, "oxygens_on_one_Si": 4, "O_O_bonds": 0}, "structure_from_the_learned_potentials": {"cell_angstrom": [10.5, 10.5, 30.0], "elements": "O O O Si O O Si Si O O O O O O Si O O Si Si O O O Si O O Si Si Si Si O O O Si Si O O O O O O O O O Si O Si O O O O O O Si Si Si O Si O Si O Si O O Si O Si Si O O O O O O O Hf Hf O O O Hf O O O Hf O Hf Hf O O O O Hf O Hf O O Hf O Hf O Hf O O Hf O Hf O O O O O O Hf O O O O Hf Hf Hf O O O O O Hf O Hf O O O Hf Hf Hf O O Hf O Hf O O O O O O Ta Ta O O O O O O Gd O O O Ta O O Gd Ta O O Gd Gd O O", "tags": "010101000100110001111001111100000010100001110011001100111000000011110011212111122111122221111111211112222122122221112211222111121211211221221121111111111111111111111111", "positions_angstrom": [[1.491, 1.993, 8.932], [2.375, 3.849, 10.521], [9.067, 2.102, 5.426], [4.847, 9.057, 12.654], [9.126, 8.83, 7.583], [2.518, 5.731, 12.34], [10.117, 4.784, 8.307], [3.852, 3.66, 6.595], [1.049, 8.034, 7.65], [6.144, 8.603, 11.738], [8.272, 7.332, 5.583], [5.706, 0.946, 8.153], [7.645, 2.223, 9.737], [0.232, 10.14, 9.114], [5.2, 6.271, 7.209], [8.322, 10.027, 5.388], [3.523, 3.583, 8.155], [0.787, 0.906, 9.923], [2.098, 4.18, 12.1], [0.518, 4.136, 12.498], [8.822, 8.763, 11.733], [2.605, 4.09, 5.682], [10.39, 8.672, 8.586], [1.914, 0.272, 10.945], [9.358, 6.171, 11.918], [8.979, 2.909, 10.411], [7.431, 9.544, 11.432], [9.503, 4.68, 12.574], [1.323, 4.971, 6.057], [8.034, 4.657, 5.779], [4.728, 7.453, 6.203], [4.507, 6.543, 8.657], [7.152, 0.854, 8.904], [3.943, 8.838, 6.499], [2.623, 7.281, 10.238], [4.949, 4.838, 6.505], [9.783, 4.274, 9.812], [9.481, 3.463, 7.603], [6.614, 1.457, 5.707], [8.233, 0.871, 7.685], [0.058, 4.29, 5.317], [7.297, 10.094, 9.904], [2.959, 3.188, 12.982], [3.78, 7.929, 9.33], [1.112, 4.947, 7.685], [1.286, 8.006, 6.038], [10.059, 1.693, 10.626], [3.862, 1.631, 10.056], [4.82, 10.1, 6.072], [6.773, 6.34, 7.47], [8.567, 3.559, 11.841], [10.116, 7.643, 9.805], [9.26, 3.594, 5.986], [5.319, 1.043, 6.562], [2.856, 2.789, 9.405], [3.554, 8.061, 12.637], [3.552, 0.229, 10.843], [9.29, 6.03, 7.668], [9.034, 8.709, 5.959], [0.013, 8.662, 5.309], [8.076, 6.075, 6.586], [2.578, 8.879, 5.649], [1.52, 6.485, 5.56], [8.101, 0.973, 6.062], [6.273, 8.505, 17.057], [2.38, 7.244, 11.854], [9.918, 7.595, 11.416], [0.879, 7.84, 12.114], [3.565, 8.89, 8.078], [4.25, 2.17, 6.166], [4.32, 0.104, 12.305], [7.343, 0.307, 12.471], [6.924, 5.388, 23.984], [5.376, 1.054, 15.152], [4.212, 5.626, 24.084], [0.617, 6.962, 18.258], [2.429, 6.013, 18.68], [3.067, 0.824, 17.466], [7.882, 2.102, 14.898], [4.329, 1.723, 24.124], [8.236, 0.274, 24.126], [5.486, 8.978, 14.15], [8.944, 4.821, 14.103], [8.669, 9.308, 20.01], [6.204, 4.066, 13.687], [6.994, 7.316, 23.298], [1.43, 3.582, 22.515], [5.291, 7.338, 24.517], [0.01, 3.506, 24.103], [9.253, 2.533, 18.676], [4.722, 9.245, 19.014], [0.73, 1.564, 19.602], [0.326, 8.217, 16.591], [4.943, 7.523, 15.586], [8.209, 1.568, 21.92], [1.832, 8.633, 18.633], [9.587, 9.096, 23.919], [7.318, 7.791, 19.86], [3.435, 5.318, 20.237], [8.574, 9.645, 18.011], [1.822, 9.574, 16.771], [8.053, 8.074, 24.691], [8.34, 6.199, 22.153], [9.203, 5.125, 23.678], [5.72, 1.972, 22.691], [3.163, 5.127, 16.959], [2.743, 2.132, 23.042], [4.923, 5.413, 22.269], [9.584, 0.55, 20.087], [2.358, 5.038, 23.521], [3.007, 0.015, 24.283], [8.512, 9.029, 22.209], [6.414, 3.894, 22.536], [3.331, 9.472, 22.009], [10.142, 4.982, 19.42], [2.922, 3.306, 15.998], [10.286, 6.785, 24.164], [4.202, 8.952, 23.753], [3.12, 8.728, 20.169], [7.835, 1.826, 19.977], [4.66, 3.673, 24.598], [5.52, 0.033, 24.244], [8.047, 3.313, 23.582], [5.549, 4.064, 16.204], [9.924, 7.635, 19.908], [8.605, 6.063, 20.043], [7.062, 3.672, 20.605], [9.414, 1.818, 23.461], [6.854, 5.684, 18.878], [0.235, 0.368, 24.071], [3.643, 6.07, 15.267], [6.221, 3.919, 18.052], [6.856, 0.133, 22.618], [10.006, 4.243, 17.536], [1.938, 0.196, 20.43], [2.906, 7.366, 23.979], [1.716, 0.236, 22.55], [6.985, 0.036, 20.414], [1.322, 6.843, 22.772], [5.827, 8.787, 22.35], [0.403, 1.876, 21.855], [0.116, 5.177, 22.146], [0.864, 8.812, 22.887], [2.261, 6.989, 21.007], [9.191, 6.375, 17.65], [5.774, 7.525, 18.746], [7.029, 0.613, 14.325], [6.562, 1.885, 18.24], [4.334, 4.243, 18.716], [8.032, 4.063, 16.823], [10.418, 2.7, 16.143], [4.572, 7.091, 20.143], [4.142, 9.284, 10.277], [8.49, 8.063, 16.46], [2.335, 3.807, 20.784], [6.899, 6.478, 15.322], [4.759, 6.517, 17.45], [1.668, 2.0, 16.584], [1.052, 5.388, 16.824], [3.656, 8.946, 16.261], [4.454, 3.038, 14.414], [7.287, 4.64, 15.046], [1.349, 3.012, 18.279], [8.088, 10.011, 15.358], [8.978, 1.136, 16.856], [5.056, 0.106, 17.293], [1.474, 0.526, 15.388], [0.54, 0.582, 17.772]]}, "structure_after_r2SCAN": {"cell_angstrom": [10.5, 10.5, 30.0], "elements": "O O O Si O O Si Si O O O O O O Si O O Si Si O O O Si O O Si Si Si Si O O O Si Si O O O O O O O O O Si O Si O O O O O O Si Si Si O Si O Si O Si O O Si O Si Si O O O O O O O Hf Hf O O O Hf O O O Hf O Hf Hf O O O O Hf O Hf O O Hf O Hf O Hf O O Hf O Hf O O O O O O Hf O O O O Hf Hf Hf O O O O O Hf O Hf O O O Hf Hf Hf O O Hf O Hf O O O O O O Ta Ta O O O O O O Gd O O O Ta O O Gd Ta O O Gd Gd O O", "tags": "010101000100110001111001111100000010100001110011001100111000000011110011212111122111122221111111211112222122122221112211222111121211211221221121111111111111111111111111", "positions_angstrom": [[1.491, 1.993, 8.932], [2.338, 3.864, 10.52], [9.067, 2.102, 5.426], [4.828, 9.071, 12.684], [9.126, 8.83, 7.583], [2.497, 5.737, 12.348], [10.117, 4.784, 8.307], [3.852, 3.66, 6.595], [1.049, 8.034, 7.65], [6.122, 8.622, 11.759], [8.272, 7.332, 5.583], [5.706, 0.946, 8.153], [7.636, 2.228, 9.736], [0.234, 10.139, 9.12], [5.2, 6.271, 7.209], [8.322, 10.027, 5.388], [3.523, 3.583, 8.155], [0.778, 0.912, 9.927], [2.054, 4.192, 12.102], [0.48, 4.161, 12.515], [8.803, 8.766, 11.736], [2.605, 4.09, 5.682], [10.39, 8.672, 8.586], [1.905, 0.29, 10.955], [9.338, 6.186, 11.923], [8.968, 2.918, 10.42], [7.413, 9.558, 11.449], [9.463, 4.701, 12.6], [1.323, 4.971, 6.057], [8.034, 4.657, 5.779], [4.728, 7.453, 6.203], [4.507, 6.543, 8.657], [7.152, 0.854, 8.904], [3.943, 8.838, 6.499], [2.626, 7.287, 10.256], [4.949, 4.838, 6.505], [9.779, 4.275, 9.809], [9.481, 3.463, 7.603], [6.614, 1.457, 5.707], [8.233, 0.871, 7.685], [0.058, 4.29, 5.317], [7.294, 10.101, 9.913], [2.9, 3.175, 12.972], [3.776, 7.933, 9.338], [1.112, 4.947, 7.685], [1.286, 8.006, 6.038], [10.048, 1.7, 10.622], [3.855, 1.652, 10.07], [4.82, 10.1, 6.072], [6.773, 6.34, 7.47], [8.545, 3.578, 11.842], [10.111, 7.649, 9.806], [9.26, 3.594, 5.986], [5.319, 1.043, 6.562], [2.844, 2.805, 9.412], [3.535, 8.079, 12.647], [3.543, 0.243, 10.854], [9.29, 6.03, 7.668], [9.034, 8.709, 5.959], [0.013, 8.662, 5.309], [8.076, 6.075, 6.586], [2.578, 8.879, 5.649], [1.52, 6.485, 5.56], [8.101, 0.973, 6.062], [6.238, 8.582, 17.112], [2.365, 7.252, 11.872], [9.902, 7.605, 11.417], [0.862, 7.855, 12.116], [3.565, 8.89, 8.078], [4.25, 2.17, 6.166], [4.303, 0.116, 12.317], [7.335, 0.322, 12.482], [6.92, 5.468, 24.015], [5.325, 1.082, 15.189], [4.208, 5.705, 24.115], [0.625, 7.032, 18.335], [2.438, 6.084, 18.709], [3.021, 0.894, 17.562], [7.751, 2.23, 14.862], [4.325, 1.803, 24.155], [8.232, 0.354, 24.157], [5.464, 9.014, 14.18], [8.896, 4.862, 14.12], [8.636, 9.384, 20.05], [6.116, 4.23, 13.706], [6.99, 7.396, 23.329], [1.426, 3.661, 22.546], [5.286, 7.418, 24.548], [0.006, 3.586, 24.134], [9.276, 2.659, 18.788], [4.702, 9.306, 19.093], [0.699, 1.622, 19.64], [0.329, 8.285, 16.664], [4.914, 7.606, 15.666], [8.2, 1.646, 21.966], [1.846, 8.691, 18.677], [9.582, 9.176, 23.95], [7.311, 7.857, 19.916], [3.423, 5.395, 20.265], [8.531, 9.715, 18.06], [1.797, 9.653, 16.843], [8.049, 8.154, 24.722], [8.335, 6.278, 22.184], [9.198, 5.205, 23.709], [5.715, 2.052, 22.722], [3.154, 5.198, 17.001], [2.739, 2.212, 23.073], [4.918, 5.492, 22.3], [9.551, 0.62, 20.114], [2.354, 5.118, 23.552], [3.003, 0.094, 24.314], [8.507, 9.109, 22.24], [6.41, 3.974, 22.567], [3.327, 9.563, 22.048], [10.176, 5.128, 19.461], [2.899, 3.391, 16.043], [10.281, 6.865, 24.195], [4.198, 9.032, 23.784], [3.102, 8.796, 20.232], [7.834, 1.907, 20.039], [4.655, 3.753, 24.629], [5.516, 0.113, 24.275], [8.043, 3.392, 23.613], [5.542, 4.111, 16.265], [9.91, 7.74, 19.934], [8.61, 6.16, 20.079], [7.032, 3.733, 20.635], [9.41, 1.897, 23.492], [6.854, 5.756, 18.918], [0.23, 0.448, 24.102], [3.61, 6.171, 15.331], [6.226, 4.005, 18.111], [6.852, 0.212, 22.649], [10.002, 4.339, 17.598], [1.884, 0.236, 20.471], [2.901, 7.446, 24.01], [1.712, 0.316, 22.581], [6.97, 0.129, 20.458], [1.318, 6.923, 22.803], [5.823, 8.867, 22.382], [0.39, 1.961, 21.883], [0.112, 5.256, 22.188], [0.86, 8.892, 22.918], [2.239, 7.059, 21.034], [9.189, 6.431, 17.704], [5.757, 7.591, 18.799], [6.971, 0.669, 14.335], [6.632, 1.968, 18.253], [4.34, 4.311, 18.76], [8.03, 4.106, 16.874], [10.387, 2.793, 16.204], [4.546, 7.155, 20.186], [4.127, 9.301, 10.274], [8.503, 8.135, 16.483], [2.334, 3.897, 20.828], [6.868, 6.539, 15.393], [4.757, 6.569, 17.492], [1.638, 2.072, 16.636], [1.042, 5.458, 16.882], [3.627, 9.018, 16.32], [4.414, 3.073, 14.428], [7.23, 4.7, 15.085], [1.324, 3.078, 18.338], [8.048, 10.137, 15.41], [8.869, 1.289, 16.927], [5.052, 0.198, 17.39], [1.485, 0.593, 15.443], [0.491, 0.66, 17.81]]}, "run_times": ["melt and quench of 2 cells with the learned potential PET-MAD, 64 runs (168 atoms): 2,312 to 5,656 s each on 4 vCPUs (AMD EPYC, Intel Xeon).", "r²SCAN relaxation in VASP, 128 runs (168 atoms): 1,260 to 5,704 s each on 16 vCPUs (AMD EPYC, Intel Xeon).", "HSE06 single point in VASP, 4 runs (168 atoms): 2,047 to 4,325 s each on 16 vCPUs (AMD EPYC)."]}